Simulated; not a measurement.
{"formula": "NdAl3(BO3)4", "space_group": "C2/c", "property": "band gap under pressure", "method": {"name": "r²SCAN, from cells of slightly less and more volume with the shape and atoms relaxed, at 0 K", "program": "our DFT code", "known_error": "In our tests of r²SCAN on nine mostly stiff crystals without moments, the gap's dE/d ln V was on average 1.0 eV from the measured one and its dE/dP 7 meV per GPa, though a soft crystal's error per GPa can be many times that; none of those tests used our PAW files with 4f in the core."}, "notes": ["With 4f held in the core, the band edges are those of the other electrons, and the real crystal may have a 4f level between them.", "The remaining notes are on the crystal's structure and ground state.", "Nd is calculated as trivalent, with its 4f electrons held in the core, so their moment and levels are left out. Its PAW file is pslibrary's, regenerated with an added f projector that was set by agreement with VASP.", "The gap in r²SCAN is usually too narrow, but the 4f levels that are left out, above all Pr's and Tb's, can really lie inside a wide gap, and make the real one narrower still."], "structure": {"cell": {"a": 7.262, "b": 9.364, "c": 11.132, "beta": 103.38}, "sites": [["Nd", "4e", 0, 0.0374, 0.25], ["Al", "4e", 0, 0.5894, 0.25], ["Al", "8f", 0.0556, 0.2505, 0.5286], ["B", "8f", 0.1929, 0.3151, 0.2221], ["B", "8f", 0.2483, 0.4711, 0.9943], ["O", "8f", 0.0613, 0.2435, 0.1369], ["O", "8f", 0.0956, 0.099, 0.9387], ["O", "8f", 0.0951, 0.3978, 0.9256], ["O", "8f", 0.1602, 0.2628, 0.7053], ["O", "8f", 0.187, 0.4581, 0.2423], ["O", "8f", 0.2494, 0.1191, 0.4963]], "relaxed_in": "r²SCAN", "starting_structure": "a calculated one from the Materials Project"}, "values": {"gap_slope_with_pressure_meV_per_GPa": 6.3, "gap_slope_with_log_volume_eV": -1.2, "least_direct_gap_slope_with_log_volume_eV": -1.2, "hydrostatic_bulk_modulus_GPa": 189}, "ground_state": {"method": "r²SCAN", "program": "our DFT code", "energy_above_hull_meV_per_atom": 0, "band_gap_eV": 5.71, "magnetic_order_without_4f_moments": "none"}, "notes_on_the_results": {"notes": ["With 2% less and more volume (steps of 0.02 in ln V), and the shape and atoms relaxed, the pressure changes by +3.93 and −3.63 GPa, which is a bulk modulus of 189 GPa. Each 1% of volume changes a by 0.40%, b by 0.19% and c by 0.48%, and the angles too.", "The r²SCAN gap changes by +20 meV when squeezed and by −28 meV when stretched, so dE/d ln V is −1.20 eV and dE/dP is 6.3 meV per GPa.", "The gap stays direct, so the least direct gap has nearly the same slope."]}, "run_times": {"this_property": ["Our DFT code, r²SCAN relaxation in a fixed cell, 7 runs (40 atoms, 120 k-points): from 28 s (3 steps) to 81 s (5 steps) on 16 vCPUs (AMD EPYC), summing to 4.4 min.", "Our DFT code, r²SCAN single point with band energies, 3 runs (40 atoms, 30 k-points, bands at 28 k-points): 8 to 11 s each on 16 vCPUs (AMD EPYC), summing to 28 s.", "Together these used 78 vCPU-minutes."]}}